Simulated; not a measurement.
{"formula": "SrSn(PO4)2", "space_group": "C2/m", "property": "refractive index and optical absorption", "method": {"name": "r²SCAN by independent particles, moved to HSE06's gap, without excitons, local fields, phonons or spin–orbit coupling", "program": "dft", "known_error": "In our tests on 54 crystals with direct gaps over 1.2 eV, it missed the refractive index measured below the gap by 3% on average, while Abbe numbers were about a quarter too high, and absorption near the edge was often only half the measured."}, "notes": ["The remaining notes are on the crystal's structure and ground state.", "The gap in r²SCAN is typically 20 to 30% too narrow, by our tests."], "structure": {"cell": {"a": 8.074, "b": 5.26, "c": 7.539, "beta": 93.51}, "sites": [["Sr", "2a", 0, 0, 0], ["Sn", "2c", 0, 0, 0.5], ["P", "4i", 0.3685, 0, 0.7183], ["O", "4i", 0.2453, 0, 0.5559], ["O", "4i", 0.2996, 0, 0.8993], ["O", "8j", 0.0204, 0.2591, 0.2977]], "relaxed_in": "r²SCAN", "starting_structure": "a calculated one from the Open Quantum Materials Database"}, "values": {"refractive_index_at_long_wavelengths": 1.65, "electronic_permittivity": 2.71, "refractive_index_at_589_nm": 1.66, "refractive_index_at_589_nm_by_polarisation": {"along b": 1.64, "at 14° from a": 1.65, "at 10° from c": 1.69}, "birefringence_at_long_wavelengths": 0.041, "birefringence_at_589_nm": 0.043, "abbe_number": 68, "onset_of_direct_absorption_at_1_per_μm_eV": 6.59, "onset_above_band_gap_eV": 0.83, "onset_of_direct_absorption_at_10_per_μm_eV": 7.07, "direct_absorption_at_589_nm_per_μm": 0, "efficiency_of_an_ideal_solar_cell_0.5_μm_thick_by_direct_absorption_percent": 0.0}, "ground_state": {"method": "r²SCAN", "program": "dft", "energy_above_hull_meV_per_atom": 0, "magnetic_order": "none"}, "notes_on_the_results": {"notes": ["Every transition is moved up by 1.17 eV, which makes the least direct gap 5.96 eV, as in HSE06. The band gap in HSE06 is 5.76 eV, and without phonons nothing is absorbed between the two.", "The transition across r²SCAN's least direct gap, at Γ, is weak: its Kane energy 2|p|²/m is 0.12 eV, as a mean over polarisations. The first transition at that point whose mean Kane energy is 1 eV or more lies 1.52 eV higher.", "Direct absorption that is under 1 per μm, but can still matter in a thick piece, begins at the least direct gap of 5.96 eV.", "Some polarisation reaches 1 per μm at 6.41 eV, and at 6.84 eV all of them do, a spread of 0.44 eV. The first polarisation lies along b and the last at 39° from c, 90° apart.", "Up to 13 eV, the mean ε₂, smoothed by 0.1 eV, has peaks of 1.2 at 8.2 eV and 3.9 at 11.9 eV.", "The onsets share the error of HSE06's gap. In our tests on crystals other than halides to which it gave 4 to 6 eV, HSE06 missed 14 measured band gaps by 0.4 eV on average, nearly always too narrow, and 28 edges of absorption by as much, either way."]}, "run_times": {"this_property": ["HSE06 single point with band energies (12 atoms, 36 k-points, bands at 4 k-points): 12 s on 16 vCPUs (AMD EPYC).", "r²SCAN single point with independent-particle optics (12 atoms, 108 k-points, 82 bands, k·p interpolation between the k-points): 32 s on 4 vCPUs (AMD EPYC).", "r²SCAN single point with independent-particle optics (12 atoms, 108 k-points, 1 k-point for the optics, 28 empty bands): 9 s on 4 vCPUs (AMD EPYC).", "Together these used 5.9 vCPU-minutes."]}}